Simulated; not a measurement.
{"formula": "Ag2V3SbS6", "space_group": "Amm2", "property": "magnetic moments under pressure", "method": {"name": "r²SCAN, from cells of slightly less and more volume with the shape and atoms relaxed, at 0 K", "program": "dft", "known_error": "In our tests of r²SCAN on three strongly magnetic metals, the net moment's fall with pressure was within 12% of the measured one in two of them, but three times too small in YFe₂, and in 29 crystals whose d ln m/d ln V was 1 or more, another meta-GGA found no magnetic order in half, and typically differed by a factor of two in the rest."}, "notes": ["The values leave out spin–orbit coupling.", "The remaining notes are on the crystal's structure and ground state.", "Without a U, r²SCAN can turn an insulating sulfide or selenide with moments into a metal, as r²SCAN did GaV₄S₈ in our tests, though most such metals had no gap in HSE06 either."], "caution": "Some of these results are doubtful; see the notes after them.", "values": {"log_moment_slope_with_log_volume": null, "hydrostatic_bulk_modulus_GPa": null}, "structure": {"cell": {"a": 8.123, "b": 9.507, "c": 5.522}, "sites": [["Ag", "4d", 0, 0.1731, 0], ["V", "2b", 0.5, 0, 0.1184], ["V", "4e", 0.5, 0.1697, 0.6291], ["Sb", "2a", 0, 0, 0.4547], ["S", "4c", 0.3274, 0, 0.4576], ["S", "8f", 0.3189, 0.1669, 0.9601]], "relaxed_in": "r²SCAN", "starting_structure": "a calculated one, made by putting other elements into a structure from the Materials Project or the Crystallography Open Database and relaxing it with the learned potential PET-OMat"}, "ground_state": {"method": "r²SCAN", "program": "dft", "energy_above_hull_meV_per_atom": 57, "magnetic_order": "antiferromagnetic", "kind_of_order_is_decided_in_this_method": false}, "notes_on_the_results": {"notes": ["Under pressure the structure rearranges, with atoms moving by up to 0.18 Å, so the numbers that follow may be far off, and don't count as results. With 2% less and more volume (steps of 0.02 in ln V), and the shape and atoms relaxed, in the same magnetic order, the pressure changes by +1.15 and −1.04 GPa, which is a bulk modulus of 54.6 GPa. Each 1% of volume changes a by 0.28%, b by 0.26% and c by 0.46%. The integral of the spin density's size, which is 0.18 μB per atom, changes by −33.73% when squeezed and by +22.74% when stretched, so d ln m/d ln V is 14.12.", "Its elastic constants didn't settle whether the structure is mechanically stable, and these results are for it with its symmetry kept.", "The remaining notes are on the crystal's structure and ground state.", "The crystal's relaxation began in space group P-62m with 12 atoms in the primitive cell, and didn't keep that symmetry.", "The magnetic order is undecided, since the lowest states are too close to rank with confidence. DFT often gives a metal weak moments that the real one lacks, so this one's may not be real."]}, "run_times": {"this_property": ["r²SCAN relaxation in a fixed cell, 10 runs (24 atoms, 210 k-points, spin-polarised): from 76 s (3 steps) to 2.3 min (6 steps) on 16 vCPUs (AMD EPYC), summing to 18 min."]}}